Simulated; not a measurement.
{"formula": "FrCu2Cl3", "space_group": "Cmcm", "property": "effective masses", "method": {"name": "r²SCAN+rVV10 without spin–orbit coupling or phonons, as the bare bands' conductivity masses, averaged over each edge's carriers at 300 K", "program": "The DFT code and BoltzTraP2 26.3.1"}, "notes": ["A carrier's mass is the harmonic mean over directions.", "The distance to the next band is the least at one k-point, among the states within 0.1 eV of the edge.", "A density-of-states mass gives the effective density of states at 300 K, and can lie under the conductivity mass where a band isn't parabolic.", "Spin–orbit coupling on its heavy atoms can change the masses markedly.", "The remaining notes are on the crystal's structure and ground state.", "Nearly all the compounds of Fr from which the hull is built are copies of like elements' compounds, so a missing competing phase is likelier than usual.", "r²SCAN binds monovalent Cu in halides too weakly against divalent Cu and the metal, by 0.3 to 0.5 eV for each Cu atom in our tests against measurement. So it makes the real CuCl, CuBr and CuI unstable, and halides with less Cu too stable.", "r²SCAN+rVV10 puts Cu's and Ag's filled d levels too high, so such a compound's gap is typically 1 to 2 eV too narrow, and can close."], "caution": "Some of these results are doubtful; see the notes after them.", "structure": {"cell": {"a": 9.217, "b": 11.724, "c": 5.591}, "sites": [["Fr", "4c", 0, 0.1691, 0.25], ["Cu", "8e", 0.3594, 0, 0], ["Cl", "4c", 0, 0.6259, 0.25], ["Cl", "8g", 0.2237, 0.8866, 0.25]], "relaxed_in": "r²SCAN+rVV10", "starting_structure": "a guess, made by putting other elements into another crystal's structure, with its cell estimated from like compounds, by learned potentials and a fit to DFT's volumes"}, "values": {"electron_mass_mₑ": 0.39, "electron_masses_by_direction_mₑ": {"along c": 0.38, "along a": 0.4, "along b": 0.4}, "electron_density_of_states_mass_mₑ": 0.38, "effective_density_of_conduction_states_at_300_K_per_cm3": 5.9e+18, "conduction_bottom_at": "Γ", "distance_to_the_next_conduction_band_eV": 2.07, "hole_mass_mₑ": 6.1, "hole_masses_by_direction_mₑ": {"along a": 5.9, "along b": 6.2, "along c": 6.3}, "hole_density_of_states_mass_mₑ": 4.8, "effective_density_of_valence_states_at_300_K_per_cm3": 2.7e+20, "valence_top_at": "Γ", "distance_to_the_next_valence_band_eV": 0.13}, "ground_state": {"method": "r²SCAN+rVV10", "program": "dft", "energy_above_hull_meV_per_atom": 22, "magnetic_order": "none"}, "notes_on_the_results": {"notes": ["The gap of these bands, 1.90 eV, is well under HSE06's with spin–orbit coupling, 3.26, so their edges may be other states than the real ones, or have other shapes."], "on_the_method": {"known_error": "We have no test on bands as narrow as its holes', whose masses depend strongly on the functional, and whose real carriers often hop as small polarons."}}, "run_times": {"this_property": ["r²SCAN+rVV10 single point with band energies, 5 runs (12 atoms, 36 k-points): from 7 s (bands at 42 k-points) to 70 s (bands at 320 k-points) on 16 vCPUs, summing to 2.4 min.", "r²SCAN+rVV10 single point with band energies (12 atoms, 36 k-points, bands at 27 k-points): 48 s on 4 vCPUs (Intel Xeon).", "BoltzTraP2, band interpolation and Boltzmann transport (12 atoms, 9 bands, 246 irreducible k-points): 10 s on 4 vCPUs (AMD EPYC).", "Together these used 41 vCPU-minutes."]}}